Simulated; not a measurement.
{"formula": "Nb3W3Mo2", "space_group": "Immm", "property": "electric field gradients and quadrupole couplings", "method": {"name": "r²SCAN", "program": "dft", "known_error": "In our tests on 74 crystals, 83 quadrupole couplings of various elements lay typically 10% from the measured ones, and within 25% four times in five, though small ones can be far off."}, "notes": ["The gradients are for atoms at rest. Vzz is the tensor's principal value of largest size. A coupling is the size of eQVzz/h, for the isotope's tabulated quadrupole moment Q (Stone, IAEA, INDC(NDS)-0833, 2021). A site's number counts its element's sites in the structure's order.", "Spin–orbit coupling is left out, which can move the gradients at and beside W. In our tests it moved some heavy elements' by next to nothing, and Bi's in Bi₂Se₃ by over half.", "We haven't compared a gradient at W1 and W2 with measurement, so the known error doesn't cover it."], "caution": "Some of these results are doubtful; see the notes after them.", "values": {"sites": {"Nb1": {"Vzz_1e21_V_per_m2": -4.04, "asymmetry": 0.9, "Vzz_axis": "along b", "isotope": "93Nb", "quadrupole_coupling_size_MHz": 31.3, "highest_NQR_line_MHz": 4.85}, "Nb2": {"Vzz_1e21_V_per_m2": 2.16, "asymmetry": 0.37, "Vzz_axis": "along a", "isotope": "93Nb", "quadrupole_coupling_size_MHz": 16.7, "highest_NQR_line_MHz": 2.76}, "W1": {"Vzz_1e21_V_per_m2": -9.77, "asymmetry": 0.09}, "W2": {"Vzz_1e21_V_per_m2": -5.03, "asymmetry": 0.03}, "Mo": {"Vzz_1e21_V_per_m2": -1.06, "asymmetry": 0.36, "isotope": "95Mo", "quadrupole_coupling_size_MHz": 0.566, "highest_NQR_line_MHz": 0.166}}}, "structure": {"cell": {"a": 4.525, "b": 4.543, "c": 12.82}, "sites": [["Nb", "2a", 0, 0, 0], ["Nb", "4j", 0.5, 0, 0.1269], ["W", "2c", 0.5, 0.5, 0], ["W", "4j", 0.5, 0, 0.3736], ["Mo", "4i", 0, 0, 0.2499]], "relaxed_in": "r²SCAN", "starting_structure": "a calculated one from the Alexandria database"}, "ground_state": {"method": "r²SCAN", "program": "dft", "energy_above_hull_meV_per_atom": 15, "magnetic_order": "none"}, "notes_on_the_results": {"notes": ["By Löwdin's projections, Nb1's d orbitals hold 4.39 electrons, and dxy + dx²−y² − (dxz + dyz)/2 − dz² is +0.03, with z along the axis of Vzz; Nb2's d orbitals hold 4.34 electrons, and dxy + dx²−y² − (dxz + dyz)/2 − dz² is −0.02, with z along the axis of Vzz. These counts move charge from anions to cations, so they compare only between sites with like neighbours, and to about 0.03 electron. A positive imbalance makes Vzz more positive, but uneven p orbitals, which aren't counted, often outweigh it.", "At W1, W2 and Mo, a coarser mesh of k-points may change the gradient by up to a quarter, or by 0.04 × 10²¹ V/m² where it is small.", "Where the asymmetry is near 1, Vzz's sign and axis say little."]}, "run_times": {"this_property": ["r²SCAN single point with electric field gradients, 2 runs (8 atoms): 12 s (1,536 k-points) and 15 s (3,087 k-points) on 16 vCPUs (AMD EPYC).", "r²SCAN single point (8 atoms, 768 k-points): 33 s on 4 vCPUs (AMD EPYC).", "Together these used 9.4 vCPU-minutes."]}}